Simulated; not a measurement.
{"formula": "KCu4AsS4", "space_group": "P2_1", "property": "point defect", "of": {"defect": "N on S's site", "site": ["S", "2a", 0.0375, 0.4421, 0.6017]}, "method": {"name": "DD-RSH-CAM supercell at one k-point, with the atoms held where r²SCAN left them after a search in PBEsol, and corrected for its size", "program": "VASP 6.6.1, with our DFT code for the band gap and the permittivities, and pydefect 0.10.1 for the correction", "known_error": "Four deep acceptors' levels were 0.4 to 1.2 eV deeper than measured."}, "notes": ["Only the nearest neighbours are listed, so longer bonds may be left out.", "The remaining notes are on the crystal's structure and ground state.", "r²SCAN puts Cu's and Ag's filled d levels too high, so such a compound's gap is typically 0.6 to 1.1 eV too narrow, and can close."], "caution": "Some of these results are doubtful; see the notes after them.", "values": {"host_band_gap_eV": 2.79, "stable_charges": [0, -1], "transition_levels": [{"charges": "0/-1", "above_valence_band_eV": 0.61, "below_conduction_band_eV": 2.18}]}, "structure": {"cell": {"a": 6.498, "b": 6.388, "c": 9.571, "beta": 102.97}, "sites": [["K", "2a", 0.1749, 0, 0.1363], ["Cu", "2a", 0.1347, 0.4907, 0.3889], ["Cu", "2a", 0.2065, 0.143, 0.5462], ["Cu", "2a", 0.4242, 0.1156, 0.8739], ["Cu", "2a", 0.48, 0.8543, 0.514], ["As", "2a", 0.3014, 0.6392, 0.7474], ["S", "2a", 0.0375, 0.4421, 0.6017], ["S", "2a", 0.1138, 0.9059, 0.8082], ["S", "2a", 0.3438, 0.4379, 0.9481], ["S", "2a", 0.4391, 0.622, 0.341]], "relaxed_in": "r²SCAN", "starting_structure": "a measured one from the Crystallography Open Database"}, "ground_state": {"method": "r²SCAN", "program": "our DFT code", "energy_above_hull_meV_per_atom": 21, "magnetic_order": "none"}, "notes_on_the_results": {"notes": ["Charges from +1 to −1 were calculated, in a supercell of 80 atoms whose images lie 12.1 Å apart. There, at one mean-value k-point, away from Γ, VASP relaxed twelve defect structures with PBEsol, and then, with r²SCAN, the best at each charge that the defect held. A relaxation stops, often at its first step in the second functional, once it is predicted to gain under 4 meV more in the first or 8 meV in the second, and that gain is counted. One that runs out of steps may have up to 50 meV left. The size correction (after Kumagai and Oba) uses a static permittivity of 9.0 to 13.6 by axis. Of three sites it is on the one that is lowest at a charge of −1, by 0.52 and 0.74 eV in PBEsol. Its other charges were started only there, and on another site its levels may differ. Of the four sites that S has, only three were calculated.", "VASP then ran DD-RSH-CAM on three of the defect's structures and on the perfect cell, with the atoms held. Those are the states that were stable in r²SCAN or might become so, and the hybrid hasn't tested any other charge. The valence-band top is the perfect cell's highest level, moved by r²SCAN's step from its k-point to the true top, and the gap of 2.8 eV is DD-RSH-CAM's by our DFT code. DD-RSH-CAM's share of exact exchange falls from 100% at short range to 13% at long range, which is the inverse of the crystal's electronic permittivity, and is half way between at 0.4 Å. In our tests DD-RSH-CAM gives Cu₂O its measured gap, but makes those of CuCl, CuBr and CuI 0.5 to 0.8 eV too wide.", "As the Fermi level rises through the gap, the defect's charge goes from 0 to −1. (0/−1) lies 0.61 eV above the valence-band top and 2.18 eV below the conduction-band bottom. No positive state was found to be stable in the gap (though the crossing (+1/0) lies only 0.02 eV inside the valence band).", "Counting from the valence-band top, the study from r²SCAN's energies, in HSE06's gap of 2.2 eV, has (0/−1) at 0.15 eV. That puts (0/−1) 2.10 eV below HSE06's conduction-band bottom.", "At a charge of −1, it has 1 As at 1.83 Å, 3 Cu at 1.94 to 2.02 Å and 1 K at 3.04 Å, where S had 4 Cu at 2.27 to 3.10 Å, 1 As at 2.32 Å and 1 K at 3.14 Å (of which 1 Cu is now 3.44 Å away), and lies 0.3 Å off the site. At a charge of 0, with one unpaired electron and 54% of the atoms' spin on one N and one Cu, it has 1 As at 1.83 Å, 3 Cu at 1.94 to 2.02 Å and 1 K at 3.05 Å, where S had 4 Cu at 2.27 to 3.10 Å, 1 As at 2.32 Å and 1 K at 3.14 Å (of which 1 Cu is now 3.43 Å away), and lies 0.3 Å off the site.", "At a charge of −1, DD-RSH-CAM leaves a force of 1.4 eV/Å, net of any in the perfect cell, on an atom, so that state might gain up to some tenths of an eV by relaxing."]}, "run_times": {"this_property": ["Our DFT code, r²SCAN DFPT permittivity and Born charges with their ground state (20 atoms, 60 k-points, further k-points of its own for the field's response): 54 s on 16 vCPUs (AMD EPYC).", "Our DFT code, RPA@r²SCAN dielectric matrix at one q-point with its ground state (20 atoms, 2 k-points, 1,615 empty bands, 150 eV screening cutoff): 69 s on 16 vCPUs (Intel Xeon).", "Our DFT code, DD-RSH-CAM single point (20 atoms, 48 k-points): 5.0 min on 32 vCPUs (Intel Xeon).", "Our DFT code, DD-RSH-CAM's screened stand-in single point with band energies (20 atoms, 48 k-points, bands at 4 k-points): 4.5 min on 32 vCPUs (AMD EPYC).", "Our DFT code, r²SCAN single point (20 atoms, 24 k-points): 24 s on 4 vCPUs (AMD EPYC).", "Our DFT code, HSE06 single point with band energies (20 atoms, 48 k-points, bands at 4 k-points): 4.7 min on 32 vCPUs (AMD EPYC).", "Our DFT code, r²SCAN single point with band energies (20 atoms, 48 k-points, bands at 4 k-points): 16 s on 4 vCPUs (AMD EPYC).", "Our DFT code, r²SCAN DFPT Γ-point phonons, permittivity and Born charges with their ground state (20 atoms, 60 k-points, further k-points of its own for the field's response): 3.3 min on 16 vCPUs (AMD EPYC).", "pydefect, finite-size charge corrections, 17 runs: 2 to 4 s each on 4 vCPUs, summing to 39 s.", "Its runs, timed or not, include those on the perfect crystal, and the semilocal search for the defect's structures."]}}